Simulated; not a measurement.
{"material": "amorphous SiO₂/largely crystalline HfO₂ with an oxide layer of 50% Ga and 50% Lu", "family": "dipole layers between amorphous silica and largely crystalline hafnia", "design": {"dopant": "Ga", "codopant": "Lu", "share": 50}, "added_cations_1e14_per_cm2": {"Ga": 3.63, "Lu": 3.63}, "method": "Learned potentials made this structure. NEP89 quenched the two films, and PET-MAD relaxed them, and then, with every mass set to 25 u, melted the middle of the stack at 5000 K, held it at 3200 K for 4.5 ps, cooled it to 1400 K in 9 ps and then to 100 K, and relaxed it. r²SCAN at 500 eV (PAW, Γ point, dipole correction) then relaxed it for up to 12 steps, towards 0.12 eV/Å. Atoms tagged 0 stayed where the potentials put them, and those tagged 2 moved as one body. The undoped stacks' and crystalline oxides' values were calculated beforehand in the DFT code, with the same PAW files. A threshold shift is the vacuum step of a blank, which is the same stack with a layer of HfO₂, less this stack's.", "check_against_measurements": "This method missed its check: for six elements, differences between mean shifts were 0.32 V off, where 0.25 was allowed and predicting no change gives 0.44. That supports a large change's direction, and not its size. The other quantities are unchecked. No measured shift was compared for Ga. No measured shift was compared for Lu.", "limits": "There is no silicon channel, gate metal or fixed charge, and the layer was put at the interface by hand. The potentials have no explicit long-range electrostatics. PET-MAD's energies favour large dipoles more than r²SCAN's do, so it probably exaggerates differences between layers. The slab's free faces can set its gap. The melt's height is fixed by an assumed volume for each oxide, which the added thickness mostly repeats.", "note": "This is one small glass. Its step scatters from glass to glass by 0.6 to 1.2 V, depending on the layer, so only the mean of many is a prediction. A state's shares are as the DFT code divides it among the atoms, and another division would give other shares.", "zero_of_the_shifts": "The blank only adds HfO₂ to HfO₂, which should shift nothing, yet its vacuum step lies 0.26 ± 0.05 V from that of the stack with no layer, for an unknown cause. So the zero of these shifts is unsure by about that much, and those from the blank were mostly more negative than the measured ones.", "threshold_shift_of_all_cells_V": {"mean": 0.022, "standard_error": 0.071, "cells": 127, "mean_from_the_stack_with_no_layer": 0.288}, "r2SCAN": {"vacuum_step_hafnia_less_silica_eV": -0.583, "slab_gap_eV": 3.918, "highest_filled_state_shares": {"O": 0.95, "Si": 0.0, "Hf": 0.05, "Lu": 0.0, "Ga": 0.0}, "lowest_empty_state_shares": {"O": 0.53, "Si": 0.03, "Hf": 0.26, "Lu": 0.03, "Ga": 0.14}, "threshold_shift_V": -0.806, "largest_force_left_eV_per_angstrom": 0.083, "dopants": {"Ga": {"effective_coordination_number": 3.82, "oxygen_bond_angstrom": 1.844, "share_of_its_oxygens_on_Si": 0.38, "share_of_its_oxygens_on_Hf": 0.46}, "Lu": {"effective_coordination_number": 4.33, "oxygen_bond_angstrom": 2.165, "share_of_its_oxygens_on_Si": 0.44, "share_of_its_oxygens_on_Hf": 0.56}}, "Si_O_Si_bridges": 40, "oxygens_on_one_Si": 16, "O_O_bonds": 0}, "structure_from_the_learned_potentials": {"cell_angstrom": [10.5, 10.5, 29.0], "elements": "O O O Si O O Si Si O O O O O O Si O O Si Si O O O Si O O Si Si Si Si O O O Si Si O O O O O O O O O Si O Si O O O O O O Si Si Si O Si O Si O Si O O Si O Si Si O O O O O O O Hf O O O Hf O O O Hf O O O O Hf Hf Hf O Hf Hf Hf O Hf Hf O Hf O Hf Hf O O O Hf Hf O O O O O Hf O O O Hf O O O Hf Hf O Hf O Hf Hf O O O O O O O O O Hf O O O O O O O Lu O O O O Ga O O Ga O Lu Ga Ga O O O Lu Lu O O", "tags": "00101011101100111000011000001111010101111000110011001100011111110000110021212221121112122211212111211121221221111212221222212111111222112222121211111111111111111111", "positions_angstrom": [[1.993, 1.491, 8.896], [4.124, 2.274, 7.499], [2.634, 6.22, 14.521], [9.264, 4.665, 5.974], [8.769, 9.111, 10.235], [5.684, 2.677, 5.467], [4.956, 8.921, 9.165], [0.859, 9.016, 17.97], [7.893, 0.995, 10.199], [8.797, 4.752, 7.529], [7.318, 6.83, 10.117], [0.479, 5.682, 9.507], [2.145, 7.383, 7.959], [10.11, 0.345, 8.651], [4.75, 3.903, 10.898], [10.42, 7.76, 12.765], [3.621, 3.269, 9.843], [0.971, 0.713, 7.888], [4.201, 2.12, 5.893], [4.209, 0.537, 5.531], [8.827, 8.846, 5.984], [4.63, 9.187, 12.632], [8.654, 10.417, 9.255], [0.707, 1.694, 6.605], [6.186, 9.282, 5.964], [2.077, 8.446, 6.726], [9.853, 7.606, 6.294], [4.667, 9.713, 6.352], [3.398, 9.481, 11.64], [2.654, 0.356, 11.767], [3.833, 3.834, 12.231], [5.054, 5.456, 10.563], [0.854, 7.152, 8.923], [8.642, 4.088, 12.894], [7.365, 2.613, 7.598], [6.01, 2.865, 10.872], [4.688, 10.034, 7.94], [2.455, 8.228, 12.335], [1.528, 5.852, 11.786], [0.947, 8.042, 10.278], [1.766, 10.435, 17.878], [10.065, 7.369, 7.92], [2.804, 2.816, 5.32], [7.881, 3.848, 8.516], [3.648, 9.039, 10.099], [7.59, 2.414, 10.884], [1.689, 9.894, 7.331], [1.978, 3.761, 7.597], [9.657, 4.876, 11.881], [6.547, 4.844, 8.615], [3.549, 8.567, 6.051], [7.71, 10.076, 7.987], [4.287, 3.404, 15.953], [0.458, 4.837, 10.911], [2.926, 2.761, 8.466], [8.186, 3.61, 5.301], [1.425, 3.113, 6.212], [5.213, 7.352, 8.676], [7.455, 8.312, 10.755], [7.541, 8.022, 12.376], [6.028, 6.132, 9.429], [8.265, 2.574, 12.324], [6.203, 9.198, 10.188], [1.116, 7.459, 11.796], [9.304, 6.249, 5.558], [7.235, 2.443, 5.976], [7.643, 9.903, 6.377], [7.726, 0.898, 5.685], [8.419, 3.456, 9.934], [0.885, 3.376, 10.489], [0.268, 4.088, 5.641], [0.856, 7.983, 5.742], [8.312, 4.845, 23.646], [9.43, 8.285, 20.134], [1.768, 3.092, 23.27], [6.028, 3.248, 18.365], [8.31, 1.345, 23.642], [0.296, 10.093, 21.885], [9.682, 8.342, 22.171], [4.088, 1.363, 19.823], [8.262, 6.955, 14.743], [0.294, 3.094, 21.883], [8.549, 10.445, 16.254], [1.193, 7.953, 16.782], [9.449, 4.817, 20.018], [3.019, 10.1, 21.687], [4.387, 8.21, 19.977], [1.768, 10.093, 23.272], [1.768, 6.591, 23.266], [7.019, 6.592, 23.274], [7.045, 8.494, 19.424], [7.774, 3.31, 19.608], [4.434, 8.345, 22.169], [2.788, 6.97, 19.681], [3.062, 8.345, 23.638], [8.587, 10.09, 19.646], [0.127, 4.359, 18.316], [6.401, 6.521, 17.599], [7.015, 3.092, 23.271], [3.809, 6.97, 17.822], [5.187, 5.083, 18.401], [8.162, 6.722, 19.558], [0.62, 1.344, 23.698], [9.077, 6.47, 17.784], [3.063, 4.842, 23.637], [9.682, 1.343, 22.171], [5.451, 1.289, 18.357], [5.871, 8.346, 23.699], [5.544, 3.092, 21.881], [3.158, 3.406, 14.83], [9.853, 1.096, 20.066], [9.788, 9.643, 17.85], [3.858, 7.88, 13.966], [3.021, 6.594, 21.683], [5.809, 3.711, 15.597], [5.547, 6.594, 21.884], [4.43, 1.342, 22.171], [0.621, 4.846, 23.696], [6.868, 5.104, 19.779], [8.27, 10.093, 21.688], [7.018, 10.093, 23.271], [9.68, 4.843, 22.171], [8.313, 8.343, 23.644], [3.002, 0.221, 16.291], [0.622, 8.34, 23.697], [5.449, 8.335, 18.194], [2.169, 6.143, 16.62], [8.886, 9.857, 14.452], [0.827, 4.64, 16.365], [3.549, 9.033, 15.438], [4.695, 10.058, 17.658], [8.269, 6.593, 21.688], [0.297, 6.592, 21.877], [5.87, 4.843, 23.696], [7.184, 1.164, 19.464], [1.538, 5.799, 18.572], [4.433, 4.843, 22.167], [5.868, 1.342, 23.697], [3.016, 3.088, 21.684], [3.061, 1.344, 23.647], [4.078, 5.202, 19.972], [8.266, 3.096, 21.687], [1.212, 2.851, 18.727], [5.549, 10.094, 21.878], [0.619, 2.798, 15.103], [1.747, 1.009, 15.137], [9.493, 1.665, 15.957], [4.138, 1.924, 16.726], [1.255, 3.45, 13.168], [2.644, 4.624, 13.535], [6.981, 1.116, 16.669], [7.214, 8.86, 16.785], [6.931, 6.477, 13.486], [5.384, 6.776, 14.256], [7.78, 3.023, 16.031], [8.982, 8.321, 13.625], [7.908, 7.171, 16.551], [1.437, 8.446, 19.369], [8.746, 3.517, 17.89], [7.24, 4.897, 12.767], [1.895, 1.221, 19.737], [2.212, 2.351, 11.644], [3.751, 4.572, 17.001], [9.094, 3.835, 14.419]]}, "structure_after_r2SCAN": {"cell_angstrom": [10.5, 10.5, 29.0], "elements": "O O O Si O O Si Si O O O O O O Si O O Si Si O O O Si O O Si Si Si Si O O O Si Si O O O O O O O O O Si O Si O O O O O O Si Si Si O Si O Si O Si O O Si O Si Si O O O O O O O Hf O O O Hf O O O Hf O O O O Hf Hf Hf O Hf Hf Hf O Hf Hf O Hf O Hf Hf O O O Hf Hf O O O O O Hf O O O Hf O O O Hf Hf O Hf O Hf Hf O O O O O O O O O Hf O O O O O O O Lu O O O O Ga O O Ga O Lu Ga Ga O O O Lu Lu O O", "tags": "00101011101100111000011000001111010101111000110011001100011111110000110021212221121112122211212111211121221221111212221222212111111222112222121211111111111111111111", "positions_angstrom": [[1.993, 1.491, 8.896], [4.124, 2.274, 7.499], [2.783, 6.449, 14.542], [9.264, 4.665, 5.974], [8.796, 9.134, 10.225], [5.684, 2.677, 5.467], [4.995, 8.939, 9.166], [1.128, 9.299, 18.008], [7.932, 1.034, 10.222], [8.797, 4.752, 7.529], [7.341, 6.856, 10.15], [0.517, 5.684, 9.517], [2.145, 7.383, 7.959], [10.11, 0.345, 8.651], [4.788, 3.944, 10.868], [10.503, 7.848, 12.772], [3.666, 3.27, 9.833], [0.971, 0.713, 7.888], [4.201, 2.12, 5.893], [4.209, 0.537, 5.531], [8.827, 8.846, 5.984], [4.661, 9.418, 12.602], [8.654, 10.439, 9.258], [0.707, 1.694, 6.605], [6.186, 9.282, 5.964], [2.077, 8.446, 6.726], [9.853, 7.606, 6.294], [4.667, 9.713, 6.352], [3.412, 9.569, 11.6], [2.594, 0.406, 11.676], [3.918, 3.928, 12.23], [5.064, 5.498, 10.519], [0.854, 7.152, 8.923], [8.726, 4.174, 12.929], [7.365, 2.613, 7.598], [6.067, 2.925, 10.875], [4.688, 10.034, 7.94], [2.536, 8.304, 12.327], [1.606, 5.933, 11.79], [0.972, 8.063, 10.264], [2.048, 10.711, 17.892], [10.065, 7.369, 7.92], [2.804, 2.816, 5.32], [7.881, 3.848, 8.516], [3.685, 9.055, 10.088], [7.648, 2.466, 10.905], [1.689, 9.894, 7.331], [1.978, 3.761, 7.597], [9.72, 4.939, 11.881], [6.574, 4.87, 8.612], [3.549, 8.567, 6.051], [7.71, 10.076, 7.987], [4.561, 3.692, 15.983], [0.542, 4.893, 10.949], [2.926, 2.761, 8.466], [8.186, 3.61, 5.301], [1.425, 3.113, 6.212], [5.272, 7.386, 8.647], [7.492, 8.342, 10.778], [7.631, 8.108, 12.399], [6.069, 6.169, 9.42], [8.326, 2.666, 12.342], [6.233, 9.215, 10.2], [1.189, 7.537, 11.796], [9.304, 6.249, 5.558], [7.235, 2.443, 5.976], [7.643, 9.903, 6.377], [7.726, 0.898, 5.685], [8.469, 3.481, 9.92], [0.99, 3.424, 10.579], [0.268, 4.088, 5.641], [0.856, 7.983, 5.742], [8.598, 5.194, 23.713], [9.701, 8.633, 20.197], [2.054, 3.441, 23.337], [6.356, 3.558, 18.373], [8.596, 1.694, 23.708], [0.583, 10.442, 21.952], [9.969, 8.691, 22.238], [4.372, 1.691, 19.876], [8.407, 7.117, 14.79], [0.581, 3.443, 21.95], [8.806, 10.643, 16.268], [1.461, 8.222, 16.832], [9.741, 5.151, 20.087], [3.306, 10.449, 21.754], [4.671, 8.54, 20.024], [2.055, 10.442, 23.339], [2.055, 6.94, 23.333], [7.306, 6.942, 23.341], [7.327, 8.808, 19.442], [8.063, 3.636, 19.681], [4.721, 8.694, 22.235], [3.081, 7.29, 19.743], [3.349, 8.694, 23.705], [8.852, 10.431, 19.709], [0.43, 4.648, 18.414], [6.642, 6.797, 17.628], [7.302, 3.441, 23.338], [4.074, 7.267, 17.878], [5.468, 5.372, 18.471], [8.463, 7.058, 19.63], [0.906, 1.693, 23.765], [9.34, 6.757, 17.85], [3.349, 5.191, 23.703], [9.969, 1.692, 22.238], [5.736, 1.602, 18.422], [6.158, 8.696, 23.765], [5.831, 3.441, 21.947], [3.42, 3.702, 14.872], [10.133, 1.416, 20.125], [10.058, 9.922, 17.888], [3.985, 8.121, 13.985], [3.308, 6.944, 21.749], [6.085, 3.96, 15.602], [5.833, 6.944, 21.951], [4.716, 1.691, 22.238], [0.908, 5.195, 23.763], [7.152, 5.43, 19.83], [8.557, 10.442, 21.754], [7.304, 10.442, 23.337], [9.967, 5.192, 22.238], [8.599, 8.692, 23.711], [3.311, 0.494, 16.333], [0.908, 8.689, 23.764], [5.711, 8.629, 18.225], [2.44, 6.404, 16.681], [9.092, 10.016, 14.461], [1.079, 4.898, 16.451], [3.813, 9.28, 15.484], [4.987, 10.367, 17.714], [8.556, 6.942, 21.755], [0.583, 6.941, 21.943], [6.157, 5.192, 23.762], [7.446, 1.504, 19.564], [1.836, 6.089, 18.638], [4.72, 5.192, 22.233], [6.155, 1.691, 23.764], [3.302, 3.438, 21.75], [3.348, 1.694, 23.713], [4.364, 5.523, 20.041], [8.553, 3.446, 21.753], [1.518, 3.13, 18.795], [5.835, 10.443, 21.945], [0.849, 3.039, 15.219], [2.075, 1.297, 15.163], [9.75, 1.865, 16.002], [4.416, 2.223, 16.774], [1.405, 3.655, 13.273], [2.809, 4.834, 13.561], [7.271, 1.337, 16.777], [7.468, 9.101, 16.796], [7.071, 6.581, 13.577], [5.502, 7.007, 14.228], [8.027, 3.243, 16.161], [9.086, 8.476, 13.627], [8.147, 7.4, 16.608], [1.711, 8.752, 19.416], [9.07, 3.778, 17.978], [7.337, 5.003, 12.837], [2.184, 1.474, 19.796], [2.293, 2.437, 11.786], [4.052, 4.868, 17.037], [9.25, 3.963, 14.435]]}, "run_times": ["melt and quench of 2 cells with the learned potential PET-MAD, 64 runs (164 atoms): 2,019 to 6,539 s each on 4 vCPUs (AMD EPYC, Intel Xeon).", "r²SCAN relaxation, 128 runs (164 atoms): 152 to 1,283 s each on 16 vCPUs (AMD EPYC, Intel Xeon).", "HSE06 single point, 3 runs (164 atoms): 629 to 732 s each on 16 vCPUs (AMD EPYC)."]}